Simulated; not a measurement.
{"formula": "Mg4Pt5Ga", "space_group": "P4/mmm", "property": "electric field gradients and quadrupole couplings", "method": {"name": "r²SCAN", "program": "dft", "known_error": "These runs use's own PAW data, which differ from the ground state's."}, "notes": ["The gradients are for atoms at rest. Vzz is the tensor's principal value of largest size. A coupling is the size of eQVzz/h, for the isotope's tabulated quadrupole moment Q (Stone, IAEA, INDC(NDS)-0833, 2021). A site's number counts its element's sites in the structure's order.", "Spin–orbit coupling is left out, which can move the gradients at and beside Pt. In our tests it moved some heavy elements' by next to nothing, and Bi's in Bi₂Se₃ by over half."], "caution": "Some of these results are doubtful; see the notes after them.", "values": {"sites": {"Mg1": {"Vzz_1e21_V_per_m2": -0.71, "asymmetry": 0.0, "isotope": "25Mg", "quadrupole_coupling_size_MHz": 3.4, "highest_NQR_line_MHz": 1.02}, "Mg2": {"Vzz_1e21_V_per_m2": -0.59, "asymmetry": 0.0, "isotope": "25Mg", "quadrupole_coupling_size_MHz": 2.84, "highest_NQR_line_MHz": 0.851}, "Pt1": {"Vzz_1e21_V_per_m2": 22.2, "asymmetry": 0.0, "Vzz_axis": "along c"}, "Pt2": {"Vzz_1e21_V_per_m2": 23.4, "asymmetry": 0.0, "Vzz_axis": "along c"}, "Pt3": {"Vzz_1e21_V_per_m2": 6.17, "asymmetry": 0.0, "Vzz_axis": "along c"}, "Ga": {"Vzz_1e21_V_per_m2": -2.24, "asymmetry": 0.0, "isotope": "69Ga", "quadrupole_coupling_size_MHz": 9.28, "highest_NQR_line_MHz": 4.64}}}, "structure": {"cell": {"a": 2.957, "c": 17.548}, "sites": [["Mg", "2g", 0, 0, 0.1002], ["Mg", "2g", 0, 0, 0.3008], ["Pt", "1c", 0.5, 0.5, 0], ["Pt", "2h", 0.5, 0.5, 0.2007], ["Pt", "2h", 0.5, 0.5, 0.4089], ["Ga", "1b", 0, 0, 0.5]], "relaxed_in": "r²SCAN", "starting_structure": "a calculated one from the Alexandria database"}, "ground_state": {"method": "r²SCAN", "program": "dft", "energy_above_hull_meV_per_atom": 30, "magnetic_order": "none"}, "notes_on_the_results": {"notes": ["By Löwdin's projections in the DFT code, Pt1's d orbitals hold 9.41 electrons, and dxy + dx²−y² − (dxz + dyz)/2 − dz² is −0.07, with z along the axis of Vzz; Pt2's d orbitals hold 9.40 electrons, and dxy + dx²−y² − (dxz + dyz)/2 − dz² is −0.07, with z along the axis of Vzz; Pt3's d orbitals hold 9.19 electrons, and dxy + dx²−y² − (dxz + dyz)/2 − dz² is −0.10, with z along the axis of Vzz. These counts move charge from anions to cations, so they compare only between sites with like neighbours, and to about 0.03 electron. A positive imbalance makes Vzz more positive, but uneven p orbitals, which aren't counted, often outweigh it.", "The gradient at Pt1, Pt2 and Pt3 is what is left of large parts that cancel.", "At Mg1, Mg2 and Ga, a coarser mesh of k-points may change the gradient by up to a quarter, or by 0.04 × 10²¹ V/m² where it is small.", "We haven't compared a gradient at Pt1, Pt2 and Pt3 with measurement, so the known error doesn't cover it."]}, "run_times": {"this_property": ["r²SCAN single point with electric field gradients (10 atoms, 2,646 k-points): 81 s on 4 vCPUs (Intel Xeon).", "r²SCAN single point with electric field gradients on a coarser k-mesh as a check (10 atoms, 1,350 k-points): 76 s on 4 vCPUs (Intel Xeon).", "r²SCAN single point (10 atoms, 576 k-points): 21 s on 4 vCPUs (AMD EPYC).", "Together these used 12 vCPU-minutes."]}}